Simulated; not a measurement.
{"formula": "C10H22CoN4O16P4", "space_group": "P-1", "property": "orbital make-up of the electronic states", "method": {"name": "r²SCAN+U+rVV10 (U = 2.3 eV on Co), with Löwdin's projections of the states", "program": "our DFT code", "known_error": "In our tests on eleven compounds of Cr to Ni, VASP's U, which acts on other orbitals than our DFT code's, gave the d states 1 to 9 points more of the valence edge, in one made the lowest empty state another band's, and moved the d states' centre up by up to 0.4 eV and the anion's p down by up to 0.6 in the five where those were compared, while another choice of orbitals often changes a share by 10 to 60% of itself."}, "notes": ["Our DFT code projects the states on free atoms' orbitals, made orthogonal by Löwdin's method, and our own script averages over energy, so counts and shares are approximate.", "A shell's centre is the mean energy of the middle 80% of its filled states, over all its element's atoms, and its marks are the means around their 10% and 90% points. Its count includes its share of the bonds, so a formally empty shell has one too.", "Energies are from the valence-band top, and states are counted down to −12 eV. A shell may have gaps between its marks, so its centre is a mean and needn't be a level. Weight in a distant band can pull a mark far out, and the centre too.", "The U lowers the filled states of the shell that it acts on and raises the empty ones, so these figures depend on its size.", "The shares of the highest filled and the lowest empty state are means over any states that are degenerate with them. Those within 0.3 eV can differ, since a flatter band nearby can outweigh that state.", "The rest of the states lies in shells that aren't named, such as most elements' outer s, or in no orbital, as between the atoms. Most metals' empty p shells aren't projected on, so their neighbours' counts and shares take in part of that weight.", "The remaining notes are on the crystal's structure and ground state.", "In our tests on oxides, the gap in r²SCAN with a U missed measured ones by 0.5 eV on average, and was about as often too wide as too narrow.", "r²SCAN+U+rVV10 can choose the wrong magnetic order, or give one to a crystal that really has none."], "caution": "Some of these results are doubtful; see the notes after them.", "values": {"filled_shells": {"N 2p": {"electrons_per_atom": 3.2, "centre_eV": -6.26, "lower_mark_eV": -10.8, "upper_mark_eV": -2.4}, "H 1s": {"electrons_per_atom": 0.5, "centre_eV": -7.18, "lower_mark_eV": -10.1, "upper_mark_eV": -4.4}, "Co 3d": {"electrons_per_atom": 7.2, "centre_eV": -2.05, "lower_mark_eV": -5.2, "upper_mark_eV": -0.1}, "C 2p": {"electrons_per_atom": 2.7, "centre_eV": -5.54, "lower_mark_eV": -9.7, "upper_mark_eV": -1.0}, "P 3p": {"electrons_per_atom": 1.3, "centre_eV": -5.94, "lower_mark_eV": -8.8, "upper_mark_eV": -2.7}, "O 2p": {"electrons_per_atom": 5.0, "centre_eV": -3.84, "lower_mark_eV": -8.0, "upper_mark_eV": -1.5}}, "shares_within_0.3_eV_of_the_valence_band_top_percent": {"Co 3d": 82, "O 2p": 15, "C 2p": 1, "the rest": 2}, "shares_within_0.3_eV_of_the_conduction_band_bottom_percent": {"Co 3d": 38, "C 2p": 33, "N 2p": 22, "O 2p": 2, "H 1s": 1, "P 3p": 1, "the rest": 5}, "shares_of_the_highest_filled_state_percent": {"Co 3d": 79, "O 2p": 18, "C 2p": 1, "the rest": 2}, "shares_of_the_lowest_empty_state_percent": {"Co 3d": 93, "O 2p": 2, "C 2p": 1, "P 3p": 1, "N 2p": 1, "the rest": 2}, "other_spins_edge_below_the_valence_band_top_eV": 0.42, "other_spins_edge_above_the_conduction_band_bottom_eV": 0.24, "top_and_bottom_have_opposite_spins": false}, "structure": {"cell": {"a": 7.212, "b": 8.509, "c": 9.506, "alpha": 105.54, "beta": 109.97, "gamma": 97.39}, "sites": [["N", "2i", 0.1518, 0.9159, 0.411], ["N", "2i", 0.2478, 0.8458, 0.6217], ["H", "2i", 0.008, 0.626, 0.5419], ["H", "2i", 0.0167, 0.6818, 0.9828], ["H", "2i", 0.1104, 0.2904, 0.7334], ["H", "2i", 0.1502, 0.9848, 0.3352], ["H", "2i", 0.2491, 0.7642, 0.0344], ["H", "2i", 0.2665, 0.8195, 0.834], ["H", "2i", 0.3206, 0.5399, 0.3856], ["H", "2i", 0.3515, 0.5344, 0.0339], ["H", "2i", 0.3907, 0.4542, 0.6428], ["H", "2i", 0.416, 0.071, 0.6162], ["H", "2i", 0.4762, 0.9618, 0.8447], ["Co", "1a", 0, 0, 0], ["C", "2i", 0.0147, 0.7706, 0.3795], ["C", "2i", 0.074, 0.7269, 0.5128], ["C", "2i", 0.2917, 0.9601, 0.5579], ["C", "2i", 0.3701, 0.8394, 0.7763], ["C", "2i", 0.4845, 0.6992, 0.7707], ["P", "2i", 0.3424, 0.2829, 0.333], ["P", "2i", 0.3748, 0.2738, 0.0169], ["O", "2i", 0.1161, 0.788, 0.0242], ["O", "2i", 0.186, 0.1172, 0.2409], ["O", "2i", 0.2185, 0.1091, 0.9383], ["O", "2i", 0.2269, 0.4272, 0.3182], ["O", "2i", 0.2635, 0.4214, 0.0161], ["O", "2i", 0.3381, 0.5415, 0.6971], ["O", "2i", 0.4664, 0.3079, 0.505], ["O", "2i", 0.4698, 0.7078, 0.0558]], "relaxed_in": "r²SCAN+U+rVV10 (U = 2.3 eV on Co)", "starting_structure": "a measured one from the Crystallography Open Database"}, "ground_state": {"method": "r²SCAN+U+rVV10", "program": "our DFT code", "energy_above_hull_meV_per_atom": 194, "magnetic_order": "ferromagnetic", "kind_of_order_is_decided_in_this_method": false}, "notes_on_the_results": {"notes": ["What a shell has below the lowest energy that is counted, as in the 2s bands of N, O and F, is left out, so its count can be short. That limit may run through a band here, so the marks and centres of N 2p and H 1s may depend on it.", "The remaining notes are on the crystal's structure and ground state.", "The magnetic order is undecided, since the lowest states are too close to rank with confidence. The spins lie 7.2 Å or more apart and hardly couple, so they would be paramagnetic at all but the lowest temperatures.", "The electrons with a U may settle in several states, and this is the lowest that a search found in this cell."]}, "run_times": {"this_property": ["Our DFT code, r²SCAN+U+rVV10 single point with density of states (57 atoms, 48 k-points, 441-point k-mesh for the density of states, spin-polarised): 9.3 min on 16 vCPUs (Intel Xeon)."]}}